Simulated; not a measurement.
{"formula": "Rb2Li14Pb3O14", "space_group": "Immm", "property": "electric field gradients and quadrupole couplings", "method": {"name": "r²SCAN", "program": "dft", "known_error": "In our tests on 74 crystals, 83 quadrupole couplings of various elements lay typically 10% from the measured ones, and within 25% four times in five, though small ones can be far off."}, "notes": ["The gradients are for atoms at rest. Vzz is the tensor's principal value of largest size. A coupling is the size of eQVzz/h, for the isotope's tabulated quadrupole moment Q (Stone, IAEA, INDC(NDS)-0833, 2021). A site's number counts its element's sites in the structure's order.", "Spin–orbit coupling is left out, which can move the gradients at and beside Pb. In our tests it moved some heavy elements' by next to nothing, and Bi's in Bi₂Se₃ by over half.", "We haven't compared a gradient at Pb1 and Pb2 with measurement, so the known error doesn't cover it.", "The remaining notes are on the crystal's structure and ground state.", "The gap in r²SCAN is typically 20 to 30% too narrow, by our tests."], "caution": "Some of these results are doubtful; see the notes after them.", "structure": {"cell": {"a": 7.27, "b": 7.958, "c": 12.837}, "sites": [["Rb", "4e", 0.2671, 0, 0], ["Li", "4g", 0, 0.3421, 0], ["Li", "8l", 0, 0.3547, 0.2688], ["Li", "16o", 0.2273, 0.344, 0.1345], ["Pb", "2c", 0.5, 0.5, 0], ["Pb", "4i", 0, 0, 0.228], ["O", "4f", 0.2048, 0.5, 0], ["O", "8l", 0, 0.187, 0.3728], ["O", "8l", 0, 0.2184, 0.1289], ["O", "8m", 0.2915, 0, 0.2497]], "relaxed_in": "r²SCAN", "starting_structure": "a calculated one from the Materials Project"}, "values": {"sites": {"Rb": {"Vzz_1e21_V_per_m2": -3.75, "asymmetry": 0.53, "isotope": "87Rb", "quadrupole_coupling_size_MHz": 12.1, "highest_NQR_line_MHz": 6.33}, "Li1": {"Vzz_1e21_V_per_m2": 0.075, "asymmetry": 0.59, "Vzz_axis": "along a", "isotope": "7Li", "quadrupole_coupling_size_MHz": 0.072, "highest_NQR_line_MHz": 0.038}, "Li2": {"Vzz_1e21_V_per_m2": 0.15, "asymmetry": 0.14, "Vzz_axis": "at 86° to its shortest bond (to O)", "isotope": "7Li", "quadrupole_coupling_size_MHz": 0.145, "highest_NQR_line_MHz": 0.073}, "Li3": {"Vzz_1e21_V_per_m2": 0.164, "asymmetry": 0.99, "isotope": "7Li", "quadrupole_coupling_size_MHz": 0.158, "highest_NQR_line_MHz": 0.091}, "Pb1": {"Vzz_1e21_V_per_m2": -13.6, "asymmetry": 0.95}, "Pb2": {"Vzz_1e21_V_per_m2": 17.9, "asymmetry": 0.99}, "O1": {"Vzz_1e21_V_per_m2": 6.91, "asymmetry": 0.09, "isotope": "17O", "quadrupole_coupling_size_MHz": 4.28, "highest_NQR_line_MHz": 1.28}, "O2": {"Vzz_1e21_V_per_m2": -5.34, "asymmetry": 0.83, "isotope": "17O", "quadrupole_coupling_size_MHz": 3.31, "highest_NQR_line_MHz": 0.899}, "O3": {"Vzz_1e21_V_per_m2": 8.04, "asymmetry": 0.06, "isotope": "17O", "quadrupole_coupling_size_MHz": 4.98, "highest_NQR_line_MHz": 1.49}, "O4": {"Vzz_1e21_V_per_m2": 9.06, "asymmetry": 0.01, "isotope": "17O", "quadrupole_coupling_size_MHz": 5.61, "highest_NQR_line_MHz": 1.68}}}, "ground_state": {"method": "r²SCAN", "program": "dft", "energy_above_hull_meV_per_atom": 0, "magnetic_order": "none"}, "notes_on_the_results": {"notes": ["Where the asymmetry is near 1, Vzz's sign and axis say little."]}, "run_times": {"this_property": ["r²SCAN single point with electric field gradients (33 atoms, 5×5×5 k-mesh): 10 s on 16 vCPUs (AMD EPYC)."]}}